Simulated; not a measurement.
{"fragment": "Al(N(CH3)2)Br", "formula": "AlC2H6NBr", "face": "Al₃Sc(111)", "about": "Part of a network of reactions for the thermal atomic layer deposition of Al3Sc on itself. The slab was cut from the crystal at rev-vdW-DF2's lattice (a = 4.094 Å), and is 7.3 Å thick, with its lowest 50% of atoms held and Al and Sc outermost. In rev-vdW-DF2 it had the lowest surface energy of 9 endings of 5 low-index faces that aren't polar, each in its smallest cell, at chemical potentials midway between those of the film's equilibria with its two neighbouring solids. In rev-vdW-DF2's tests of this slab with Cl, CO and an adatom, a finer k-mesh than the energies' moved an energy of adsorption by up to 0.03 eV (2.3%), a wider cell (where the site was the same) by 0.04 eV (2.8%), and more held layers by 0.11 eV (7.6%), where the percentages are of those energies' mean size.", "method": "Plane-wave PAW DFT. rev-vdW-DF2 made the structures and vibrations, from starts that learned potentials proposed, and r²SCAN+rVV10, optB88-vdW and RPBE are single points on those structures. optB88-vdW is close kin to rev-vdW-DF2, so their agreement shows little, and RPBE has no dispersion, so it binds large fragments too weakly. A star marks what is adsorbed. Each fragment is alone in its cell on a clean face, where a film that grows is crowded and rough. Energies are electronic, with no zero-point energy unless they say so. The slab is Al48Sc16, with its lowest 32 atoms held, in a cell of 1.16 nm² by 25 Å, with a dipole correction. Its k-mesh is 2×2 shifted for structures and 3×3 shifted for energies, which are extrapolated from a Gaussian smearing of 0.2 eV. Each energy had a search for lower electronic states. rev-vdW-DF2's also tested for a magnet, and the other methods have spin only where it found one. Free molecules and solids were relaxed in rev-vdW-DF2 too, in cells and meshes of their own, and each method has one cutoff for them and the slab. Atoms count as bonded within 1.22 times the sum of their covalent radii plus 0.1 Å, and hollows of different stacking aren't told apart. Wavenumbers are with the slab held still, so by the reduced mass the stretch of a bond to one of its atoms is too low, by up to about half where that atom is much the lighter.", "search": "The learned potential PET-MAD relaxed 112 starts, which were made by docking it at random sites. It then tried 96 changes to the lowest. Another learned potential relaxed 144 more starts. DFT relaxed 5 of the proposed structures.", "known_errors": ["Against 9 binding energies of H, O and small molecules on Ru, Rh and Ir, derived from measurements, the mean absolute error was 0.33 eV (29% of the mean size) in rev-vdW-DF2, 0.49 (43%) in r²SCAN+rVV10, 0.33 (29%) in optB88-vdW and 0.29 (25%) in RPBE. In rev-vdW-DF2, all of them were too strong. RPBE's error is mostly that of NH₃ and two alkanes, which it binds too weakly or not at all. In rev-vdW-DF2, 7 differences between them of over 0.2 eV (0.61 on average) were 25% off, and 100% had the right sign. So rev-vdW-DF2 missed our pass mark (0.2 eV and 25%, with differences under 50% off and 85% right in sign). Trends between faces are barely tested. No measured case had a halogen, a precursor or a large ligand, or was on Mo or a compound.", "In all 26 whole reactions that were checked against tabulated enthalpies (of metal halides, carbonyls and RuO₄), all four methods put the way from the gaseous precursor to the film too far uphill, by a mean 1.6 to 1.9 eV a molecule (47% to 57% of the mean size). Their spread doesn't show this error, and how it's shared among the steps is unknown.", "A random 75 early fragments were searched again, about three times as hard and from another seed. In rev-vdW-DF2 that found a state over 0.1 eV lower (3% of a mean formation energy) in 6 of them, by at most 0.8 eV. The larger ones among them had had about 50 to 65 starts on PET-MAD, where later ones have 112."], "first_starts_that_became_something_else_on_PET-MAD": {"Al(N(CH3)2)* + Br*": 7}, "formation_energy_eV": {"reaction": "Al(solid) + HBr(g) + 2 CH4(g) + NH3(g) → Al(N(CH3)2)Br* + 3 H2(g)", "rev-vdW-DF2": -0.92, "r²SCAN+rVV10": -0.78, "optB88-vdW": -1.19, "RPBE": 0.4, "range": "1.59 eV, 193% of their mean size (0.41 eV without RPBE)", "signs": "differ, but only by RPBE's"}, "in_rev-vdW-DF2": {"bonded": "Al to 2 Al and 1 Sc; N to 1 Sc", "bonds_to_the_slab_Å": {"Al1–Al(s)": [2.66, 2.67], "Al1–Sc(s)": [2.85], "N7–Sc(s)": [2.35]}, "own_bonds_Å": {"Al1–Br2": 2.29, "Al1–N7": 1.9, "C3–N7": 1.48, "N7–C8": 1.48}, "bader_charge_e": -0.42, "bader_charges_e": {"Al1": 1.18, "Br2": -0.78, "C3": 0.3, "N7": -1.4, "C8": 0.3}, "work_function_eV": {"clean": 4.43, "with_it": 4.5}, "d_band_centre_of_the_bonded_atoms_when_clean_eV": 1.95, "largest_move_of_a_slab_atom_Å": 0.25, "wavenumbers_cm-1": "24 33 64 80 105 128 162 165 236 255 260 326 396 448 544 899 1020 1073 1090 1125 1206 1383 1410 1417 1432 1435 1449 2877 2879 2925 2932 2975 2976", "poses_and_their_eV_above_it_on_the_structures_mesh": [["Al to 2 Al and 1 Sc; N to 1 Sc", 0.0], ["Al to 3 Al and 1 Sc; N to 1 Al", 0.07]], "structure_Å": "Al1 0.00 0.00 2.04; Br2 -1.14 0.66 3.92; C3 2.64 -0.13 3.11; H4 2.73 0.87 2.68; H5 3.63 -0.62 3.04; H6 2.39 -0.02 4.18; N7 1.62 -0.93 2.40; C8 1.46 -2.21 3.11; H9 1.24 -2.05 4.18; H10 0.64 -2.80 2.68; H11 2.39 -2.81 3.04; Sc(s) 1.78 -1.02 0.06; Al(s) -1.17 -1.10 -0.08; Al(s) 0.37 1.57 -0.08"}, "run_times": ["a search for a fragment's poses with the learned potential PET-MAD (75 atoms): 678 s on 16 vCPUs (Intel Xeon).", "relaxations with a learned potential, and not DFT (75 atoms): 31 s on one shared H100.", "rev-vdW-DF2 relaxation of a slab, 6 runs (64 to 75 atoms): 17 to 221 s each on 16 vCPUs (AMD EPYC, Intel Xeon).", "rev-vdW-DF2 single point on a slab, with a search for lower electronic states, 3 runs (64 to 75 atoms): 14 to 205 s each on 16 vCPUs (AMD EPYC).", "r²SCAN+rVV10 single point on a slab, with a search for lower electronic states, 2 runs (64 to 75 atoms): 59 to 69 s each on 16 vCPUs (AMD EPYC).", "optB88-vdW single point on a slab, with a search for lower electronic states, 2 runs (64 to 75 atoms): 23 to 111 s each on 16 vCPUs (AMD EPYC, Intel Xeon).", "RPBE single point on a slab, with a search for lower electronic states, 2 runs (64 to 75 atoms): 12 to 52 s each on 16 vCPUs (AMD EPYC, Intel Xeon).", "rev-vdW-DF2 force constants of an adsorbate by finite differences in the DFT code, 2 runs (75 atoms): 286 to 330 s each on 16 vCPUs (AMD EPYC)."]}